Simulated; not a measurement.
{"series": "The resistance of the Σ19 (116)[1-10] symmetric tilt boundary in cubic conductors", "what_changes": "the conductor, and with it any crystal structure and the boundary's lowest form, such as which element lies on its plane", "about": "These values are gathered from the members' own records, and the series may have further members that aren't given here. A pair of members is compared in the methods that have both. The methods disagree on it if two put it in opposite orders, each by more than any stated margin, and it's otherwise too close to tell if one is within that margin. Signs are counted likewise. A percentage is null where the mean size is within the margin. Agreement between methods doesn't show that they're right.", "quantities": [{"quantity": "the specific resistance at 300 K, in fΩ m²", "methods_and_checks": [{"for": ["Cu (fcc)", "Al (fcc)", "Mo (bcc)", "Nb (bcc)", "Rh (fcc)"], "about": "Landauer transmission from plane-wave DFT, in r²SCAN, PBEsol and LAK (the meta-GGA of Lebeda, Aschebrock and Kümmel), across one flat, ordered boundary that r²SCAN relaxed from potentials' proposals. The resistance leaves out the perfect crystals' ballistic one. This method missed its lab check. As a share of what measured polycrystals show for each boundary crossed, which is itself uncertain by up to twofold, the median resistance of clean coincidence boundaries was about 90% in Al, 20% in Cu and 20% in Ni. Against less certain measurements it was about 50% in Au and 80% in Mo. Aluminium's coherent twin resisted 9 times as much as in its one measurement, in each of two programs. Earlier studies by this method missed too, as real boundaries in bulk metals resisted more than the calculated ones."}, {"for": ["CoAl (CsCl type)"], "about": "The resistance leaves out the perfect crystals' ballistic one. We found no usable measurement of the resistance of a boundary or fault in such a compound. On elemental metals' clean boundaries this method missed its lab check, as in earlier studies, since real polycrystals resisted up to several times as much."}, {"for": ["Ir (fcc)", "Ta (bcc)", "W (bcc)"], "about": "Landauer transmission from plane-wave DFT, in r²SCAN, PBEsol, LAK (the meta-GGA of Lebeda, Aschebrock and Kümmel) and PBEsol+SOC (with spin–orbit coupling), across one flat, ordered boundary that r²SCAN relaxed from potentials' proposals. The resistance leaves out the perfect crystals' ballistic one. This method missed its lab check. As a share of what measured polycrystals show for each boundary crossed, which is itself uncertain by up to twofold, the median resistance of clean coincidence boundaries was about 90% in Al, 20% in Cu and 20% in Ni. Against less certain measurements it was about 50% in Au and 80% in Mo. Aluminium's coherent twin resisted 9 times as much as in its one measurement, in each of two programs. Earlier studies by this method missed too, as real boundaries in bulk metals resisted more than the calculated ones."}, {"for": ["IrAl (CsCl type)"], "about": "Landauer transmission from plane-wave DFT, in r²SCAN, PBEsol, LAK (the meta-GGA of Lebeda, Aschebrock and Kümmel) and PBEsol+SOC (with spin–orbit coupling), across one flat, ordered boundary that r²SCAN relaxed from potentials' proposals. The resistance leaves out the perfect crystals' ballistic one. We found no usable measurement of the resistance of a boundary or fault in such a compound. On elemental metals' clean boundaries this method missed its lab check, as in earlier studies, since real polycrystals resisted up to several times as much."}, {"for": ["NiAl (CsCl type)", "RhAl (CsCl type)", "TiN (rock salt)"], "about": "Landauer transmission from plane-wave DFT, in r²SCAN, PBEsol and LAK (the meta-GGA of Lebeda, Aschebrock and Kümmel), across one flat, ordered boundary that r²SCAN relaxed from potentials' proposals. The resistance leaves out the perfect crystals' ballistic one. We found no usable measurement of the resistance of a boundary or fault in such a compound. On elemental metals' clean boundaries this method missed its lab check, as in earlier studies, since real polycrystals resisted up to several times as much."}, {"for": ["RuAl (CsCl type)"], "about": "Landauer transmission from plane-wave DFT, in r²SCAN, PBEsol and LDA, across one flat, ordered boundary that r²SCAN relaxed from potentials' proposals. The resistance leaves out the perfect crystals' ballistic one. We found no usable measurement of the resistance of a boundary or fault in such a compound. On elemental metals' clean boundaries this method missed its lab check, as in earlier studies, since real polycrystals resisted up to several times as much."}, {"for": ["V (bcc)"], "about": "The resistance leaves out the perfect crystals' ballistic one. This method missed its lab check. As a share of what measured polycrystals show for each boundary crossed, which is itself uncertain by up to twofold, the median resistance of clean coincidence boundaries was about 90% in Al, 20% in Cu and 20% in Ni. Against less certain measurements it was about 50% in Au and 80% in Mo. Aluminium's coherent twin resisted 9 times as much as in its one measurement, in each of two programs. Earlier studies by this method missed too, as real boundaries in bulk metals resisted more than the calculated ones."}], "members": [{"member": "Cu (fcc)", "note": "Its disturbed atoms lie in separate layers, or spread over more than 9 Å, so it may include a fault beside the named boundary, and its values are those of the whole. Few or none of the search's random starts led straight to this form, so a lower one may well exist. A lower candidate was set aside, since its grains had distorted to their middles or its relaxation hadn't ended. The bicrystal in which it was searched was distorted even in its grains' middles, so thicker grains may have another form.", "r²SCAN": 0.134, "PBEsol": 0.135, "LAK": 0.138}, {"member": "Al (fcc)", "note": "A lower candidate was set aside, since its grains had distorted to their middles or its relaxation hadn't ended.", "r²SCAN": 0.342, "PBEsol": 0.295, "LAK": 0.355}, {"member": "CoAl (CsCl type)"}, {"member": "Ir (fcc)", "note": "Its disturbed atoms lie in separate layers, or spread over more than 9 Å, so it may include a fault beside the named boundary, and its values are those of the whole. The bicrystal in which it was searched was distorted even in its grains' middles, so thicker grains may have another form.", "r²SCAN": 0.647, "PBEsol": 0.637, "LAK": 0.672, "PBEsol+SOC": 0.685}, {"member": "IrAl (CsCl type)", "note": "In the transmission's longer slab r²SCAN leaves a force of 0.26 eV/Å on a relaxed atom.", "r²SCAN": 5.23, "PBEsol": 4.54, "LAK": 7.12, "PBEsol+SOC": 5.23}, {"member": "Mo (bcc)", "r²SCAN": 0.856, "PBEsol": 0.824, "LAK": 0.902}, {"member": "Nb (bcc)", "r²SCAN": 0.653, "PBEsol": 0.627, "LAK": 0.683}, {"member": "NiAl (CsCl type)", "r²SCAN": 0.542, "PBEsol": 0.527, "LAK": 0.565}, {"member": "Rh (fcc)", "r²SCAN": 0.405, "PBEsol": 0.415, "LAK": 0.392}, {"member": "RhAl (CsCl type)", "note": "In the transmission's longer slab r²SCAN leaves a force of 0.12 eV/Å on a relaxed atom.", "r²SCAN": 2.36, "PBEsol": 2.26, "LAK": 2.56}, {"member": "RuAl (CsCl type)", "note": "In r²SCAN: the program warned of uncompensated moments. In PBEsol and LDA: the program warned of lost moment. In the transmission's longer slab r²SCAN leaves a force of 0.11 eV/Å on a relaxed atom.", "r²SCAN": 0.7, "PBEsol": 0.585, "LDA": 0.582}, {"member": "Ta (bcc)", "r²SCAN": 0.669, "PBEsol": 0.643, "LAK": 0.705, "PBEsol+SOC": 0.655}, {"member": "TiN (rock salt)", "note": "In the transmission's longer slab r²SCAN leaves a force of 0.23 eV/Å on a relaxed atom.", "r²SCAN": 2.13, "PBEsol": 2.08, "LAK": 2.15}, {"member": "V (bcc)"}, {"member": "W (bcc)", "note": "In the transmission's longer slab r²SCAN leaves a force of 0.12 eV/Å on a relaxed atom.", "r²SCAN": 1.31, "PBEsol": 1.19, "LAK": 1.57, "PBEsol+SOC": 1.42}]}]}